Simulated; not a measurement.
{"material": "amorphous SiO₂/largely crystalline HfO₂ with an oxide layer of 50% Ac and 50% Tl, at 3.6×10¹⁴ cations/cm²", "family": "thinner and thicker dipole layers between amorphous silica and largely crystalline hafnia", "design": {"dopant": "Ac", "codopant": "Tl", "share": 50, "cations": 4}, "added_cations_1e14_per_cm2": {"Ac": 1.81, "Tl": 1.81}, "method": "Learned potentials made this structure. NEP89 quenched the two films, and PET-MAD relaxed them, and then, with every mass set to 25 u, melted the middle of the stack at 5000 K, held it at 3200 K for 4.5 ps, cooled it to 1400 K in 9 ps and then to 100 K, and relaxed it. r²SCAN at 500 eV (PAW, Γ point, dipole correction) then relaxed it for up to 12 steps, towards 0.12 eV/Å. Atoms tagged 0 stayed where the potentials put them, and those tagged 2 moved as one body. The undoped stacks' and crystalline oxides' values were calculated beforehand in the DFT code, with the same PAW files. A threshold shift is the vacuum step of a blank, which is the same stack with a layer of HfO₂, less this stack's. The blank's layer has as many cations as this one. What HSE06 adds to the blank is taken from a blank with eight. No cell was tested for whether bonds still join the silica to the hafnia.", "check_against_measurements": "At this dose the method failed its check. With La, Al and Y, mean shifts from the blank were 0.165 V off, where predicting no shift gives 0.166, though the three came out in the measured order. From the stack with no layer, which wasn't the check's zero, they were 0.05 V off. The measured values were interpolated or scaled from other doses, and the other elements and quantities are unchecked at this one. No measured shift was compared for Ac. No measured shift was compared for Tl.", "limits": "There is no silicon channel, gate metal or fixed charge, and the layer was put at the interface by hand. The potentials have no explicit long-range electrostatics. PET-MAD's energies favour large dipoles more than r²SCAN's do, so it probably exaggerates differences between layers. The slab's free faces can set its gap. The melt's height is fixed by an assumed volume for each oxide, which the added thickness mostly repeats.", "note": "This is one small glass. Its step scatters from glass to glass by 0.6 to 1.2 V, depending on the layer, so only the mean of many is a prediction. A state's shares are as the DFT code divides it among the atoms, and another division would give other shares.", "zero_of_the_shifts": "The blank only adds HfO₂ to HfO₂, which should shift nothing, yet its vacuum step lies 0.21 ± 0.05 V from that of the stack with no layer, for an unknown cause. So the zero of these shifts is unsure by about that much, and those from the blank were mostly more negative than the measured ones.", "threshold_shift_of_all_cells_V": {"mean": -0.551, "standard_error": 0.073, "cells": 127, "mean_from_the_stack_with_no_layer": -0.332}, "r2SCAN": {"vacuum_step_hafnia_less_silica_eV": -1.371, "slab_gap_eV": 3.85, "highest_filled_state_shares": {"O": 0.94, "Si": 0.03, "Hf": 0.01, "Ac": 0.02, "Tl": 0.0}, "lowest_empty_state_shares": {"O": 0.39, "Si": 0.0, "Hf": 0.61, "Ac": 0.0, "Tl": 0.0}, "threshold_shift_V": -0.076, "largest_force_left_eV_per_angstrom": 0.094, "dopants": {"Ac": {"effective_coordination_number": 4.1, "oxygen_bond_angstrom": 2.431, "share_of_its_oxygens_on_Si": 0.56, "share_of_its_oxygens_on_Hf": 0.56}, "Tl": {"effective_coordination_number": 4.88, "oxygen_bond_angstrom": 2.821, "share_of_its_oxygens_on_Si": 0.5, "share_of_its_oxygens_on_Hf": 0.58}}, "Si_O_Si_bridges": 45, "oxygens_on_one_Si": 6, "O_O_bonds": 0}, "structure_from_the_learned_potentials": {"cell_angstrom": [10.5, 10.5, 28.0], "elements": "O Si O O O O Si O O O Si O O Si O O Si Si Si O O Si O O O Si Si O Si O O O Si O O Si Si O O Si O Si O Si O O O O Si Si O O Si O O Si O O Si O O O O O O O Si O O O Si O O O Hf O O O O O Hf O O Hf O O Hf O O O Hf O O O Hf O O O Hf O Hf O O O O O O O O O O O Hf O O Hf Hf Hf O O Hf O O Hf Hf Hf Hf Hf Hf Hf O O O Hf Hf Hf O O O O O O Hf O O O O Ac Ac Tl Tl O", "tags": "01001000101100110111010010110011010010011000100000010010000101110110111111221222111211221221211221211122211212222211212222212122211111112111121211111111", "positions_angstrom": [[7.891, 5.193, 6.437], [7.79, 2.506, 11.489], [6.822, 0.282, 8.167], [1.609, 0.13, 8.118], [1.994, 1.791, 10.305], [0.536, 1.276, 5.996], [8.693, 3.921, 7.101], [8.406, 7.182, 8.139], [3.646, 8.993, 11.905], [0.491, 7.145, 8.031], [8.674, 4.869, 10.155], [7.813, 1.767, 10.0], [2.058, 3.404, 5.487], [9.74, 7.282, 9.077], [9.71, 6.124, 10.213], [6.967, 8.872, 10.136], [4.563, 2.6, 8.376], [2.265, 8.355, 11.263], [3.653, 4.119, 10.839], [7.178, 5.426, 10.385], [5.439, 8.671, 7.87], [10.368, 10.05, 10.587], [3.94, 5.146, 5.349], [1.858, 6.798, 5.758], [2.81, 5.131, 9.914], [4.308, 0.776, 6.047], [5.814, 6.02, 10.939], [1.458, 9.722, 10.896], [6.03, 9.64, 9.021], [7.02, 7.79, 5.964], [5.965, 9.961, 12.259], [3.886, 1.1, 12.084], [7.302, 1.797, 8.433], [9.806, 8.735, 9.792], [4.41, 7.724, 5.603], [0.564, 7.515, 6.435], [6.831, 8.631, 11.752], [9.622, 7.086, 5.807], [4.414, 2.258, 5.298], [2.412, 1.86, 11.863], [9.821, 10.213, 12.082], [1.221, 1.483, 8.92], [6.127, 2.892, 8.474], [3.434, 6.524, 6.085], [4.773, 4.99, 11.654], [3.928, 3.719, 7.421], [5.436, 10.142, 5.69], [4.317, 1.161, 7.639], [8.194, 6.815, 6.558], [3.628, 3.622, 5.832], [8.135, 2.38, 7.149], [3.124, 9.416, 15.387], [0.884, 2.815, 6.416], [3.536, 6.479, 7.694], [10.315, 0.886, 9.599], [1.424, 10.497, 6.496], [8.848, 4.271, 8.662], [2.868, 0.084, 5.759], [5.616, 8.594, 6.254], [8.903, 3.735, 11.276], [0.703, 9.109, 6.177], [6.063, 7.22, 11.982], [2.832, 3.446, 12.069], [4.833, 10.31, 9.91], [10.112, 3.799, 6.328], [4.15, 2.917, 9.894], [3.451, 6.472, 9.261], [1.507, 2.741, 7.933], [4.997, 6.614, 9.695], [7.999, 8.62, 12.822], [4.559, 10.264, 11.5], [2.579, 7.672, 9.852], [8.464, 1.156, 16.994], [5.26, 9.09, 17.58], [10.146, 0.604, 21.172], [8.398, 9.988, 20.885], [10.117, 0.646, 19.046], [6.646, 9.666, 22.697], [8.397, 7.264, 20.693], [8.393, 2.015, 20.686], [3.376, 4.775, 16.933], [2.818, 3.107, 17.998], [1.596, 7.612, 12.497], [4.895, 8.518, 22.274], [10.127, 6.117, 19.086], [7.693, 3.937, 18.139], [1.394, 8.52, 22.278], [1.394, 4.742, 20.888], [6.87, 10.484, 15.056], [4.895, 9.989, 20.882], [8.394, 3.266, 22.272], [5.142, 3.941, 17.788], [8.396, 4.739, 20.885], [1.731, 5.917, 16.809], [8.566, 7.289, 18.419], [3.146, 1.973, 22.641], [3.15, 7.224, 22.65], [8.145, 6.463, 16.747], [6.645, 5.853, 21.176], [3.207, 0.782, 19.048], [9.904, 10.143, 17.192], [10.395, 3.152, 18.294], [4.893, 4.741, 20.886], [6.642, 7.225, 22.645], [6.644, 1.974, 22.639], [1.368, 0.453, 17.066], [3.215, 5.98, 19.037], [4.891, 7.266, 20.69], [10.484, 8.31, 17.76], [4.893, 2.015, 20.685], [10.141, 1.972, 22.644], [1.394, 9.99, 20.885], [3.144, 0.604, 21.17], [1.392, 7.268, 20.695], [8.076, 9.2, 17.784], [8.611, 2.361, 18.602], [8.396, 8.518, 22.276], [8.375, 10.388, 13.68], [3.144, 9.666, 22.698], [1.391, 2.017, 20.688], [4.894, 3.266, 22.271], [10.147, 9.664, 22.701], [10.142, 7.222, 22.654], [1.376, 6.96, 18.434], [10.144, 5.856, 21.179], [1.338, 1.907, 18.572], [1.393, 3.268, 22.274], [6.647, 0.602, 21.17], [3.144, 5.856, 21.178], [6.682, 0.021, 17.041], [8.216, 1.632, 12.797], [4.809, 1.078, 16.871], [6.576, 1.153, 18.901], [6.702, 5.097, 16.916], [4.751, 7.363, 18.563], [4.74, 2.201, 18.567], [6.644, 4.414, 22.699], [2.875, 8.428, 18.307], [6.624, 6.506, 18.955], [3.515, 4.153, 15.106], [4.86, 6.299, 16.853], [10.144, 4.413, 22.701], [3.33, 10.043, 17.202], [3.143, 4.414, 22.701], [6.62, 4.234, 15.193], [6.338, 3.001, 11.904], [1.505, 1.388, 13.047], [5.305, 2.892, 13.994], [1.34, 9.697, 13.862], [5.099, 7.883, 14.693], [1.29, 5.166, 14.023], [9.783, 10.026, 15.107]]}, "structure_after_r2SCAN": {"cell_angstrom": [10.5, 10.5, 28.0], "elements": "O Si O O O O Si O O O Si O O Si O O Si Si Si O O Si O O O Si Si O Si O O O Si O O Si Si O O Si O Si O Si O O O O Si Si O O Si O O Si O O Si O O O O O O O Si O O O Si O O O Hf O O O O O Hf O O Hf O O Hf O O O Hf O O O Hf O O O Hf O Hf O O O O O O O O O O O Hf O O Hf Hf Hf O O Hf O O Hf Hf Hf Hf Hf Hf Hf O O O Hf Hf Hf O O O O O O Hf O O O O Ac Ac Tl Tl O", "tags": "01001000101100110111010010110011010010011000100000010010000101110110111111221222111211221221211221211122211212222211212222212122211111112111121211111111", "positions_angstrom": [[7.891, 5.193, 6.437], [7.743, 2.554, 11.434], [6.822, 0.282, 8.167], [1.609, 0.13, 8.118], [1.974, 1.805, 10.301], [0.536, 1.276, 5.996], [8.693, 3.921, 7.101], [8.406, 7.182, 8.139], [3.618, 8.967, 11.849], [0.491, 7.145, 8.031], [8.64, 4.908, 10.129], [7.844, 1.77, 9.977], [2.058, 3.404, 5.487], [9.74, 7.282, 9.077], [9.701, 6.139, 10.218], [6.986, 8.896, 10.125], [4.563, 2.6, 8.376], [2.227, 8.349, 11.205], [3.688, 4.128, 10.837], [7.14, 5.48, 10.272], [5.439, 8.671, 7.87], [10.349, 10.076, 10.533], [3.94, 5.146, 5.349], [1.858, 6.798, 5.758], [2.825, 5.147, 9.928], [4.308, 0.776, 6.047], [5.81, 6.068, 10.911], [1.429, 9.742, 10.899], [6.03, 9.64, 9.021], [7.02, 7.79, 5.964], [5.93, 9.971, 12.216], [3.824, 1.069, 12.072], [7.302, 1.797, 8.433], [9.801, 8.746, 9.764], [4.41, 7.724, 5.603], [0.564, 7.515, 6.435], [6.844, 8.662, 11.74], [9.622, 7.086, 5.807], [4.414, 2.258, 5.298], [2.388, 1.895, 11.856], [9.764, 10.289, 11.997], [1.221, 1.483, 8.92], [6.127, 2.892, 8.474], [3.434, 6.524, 6.085], [4.8, 5.02, 11.626], [3.928, 3.719, 7.421], [5.436, 10.142, 5.69], [4.317, 1.161, 7.639], [8.194, 6.815, 6.558], [3.628, 3.622, 5.832], [8.135, 2.38, 7.149], [3.291, 9.758, 15.165], [0.884, 2.815, 6.416], [3.536, 6.479, 7.694], [10.298, 0.901, 9.544], [1.424, 10.497, 6.496], [8.848, 4.271, 8.662], [2.868, 0.084, 5.759], [5.616, 8.594, 6.254], [8.832, 3.799, 11.266], [0.703, 9.109, 6.177], [6.12, 7.233, 11.973], [2.862, 3.459, 12.06], [4.814, 10.308, 9.882], [10.112, 3.799, 6.328], [4.129, 2.915, 9.882], [3.426, 6.497, 9.258], [1.507, 2.741, 7.933], [4.95, 6.719, 9.726], [7.99, 8.695, 12.828], [4.518, 10.255, 11.465], [2.513, 7.702, 9.776], [8.526, 1.481, 16.753], [5.334, 9.423, 17.397], [10.224, 0.988, 20.91], [8.476, 10.372, 20.624], [10.195, 1.021, 18.81], [6.724, 10.05, 22.435], [8.475, 7.649, 20.432], [8.472, 2.399, 20.424], [3.444, 5.098, 16.673], [2.902, 3.48, 17.814], [1.551, 7.579, 12.412], [4.973, 8.903, 22.013], [10.205, 6.447, 18.826], [7.788, 4.302, 17.871], [1.473, 8.905, 22.016], [1.473, 5.126, 20.626], [6.845, 10.738, 14.905], [4.973, 10.373, 20.621], [8.473, 3.65, 22.01], [5.232, 4.269, 17.504], [8.474, 5.124, 20.624], [1.827, 6.289, 16.524], [8.637, 7.603, 18.151], [3.225, 2.358, 22.38], [3.228, 7.609, 22.388], [8.17, 6.849, 16.457], [6.724, 6.238, 20.915], [3.288, 1.138, 18.798], [9.974, 10.466, 16.999], [10.484, 3.485, 17.975], [4.971, 5.125, 20.625], [6.72, 7.61, 22.383], [6.723, 2.358, 22.378], [1.448, 0.758, 16.843], [3.286, 6.322, 18.79], [4.97, 7.65, 20.428], [10.551, 8.626, 17.508], [4.971, 2.399, 20.424], [10.22, 2.356, 22.383], [1.473, 10.374, 20.623], [3.223, 0.988, 20.909], [1.47, 7.652, 20.434], [8.158, 9.536, 17.628], [8.699, 2.727, 18.329], [8.475, 8.902, 22.014], [8.392, 10.508, 13.587], [3.222, 10.051, 22.436], [1.47, 2.401, 20.426], [4.972, 3.65, 22.01], [10.225, 10.049, 22.439], [10.221, 7.607, 22.392], [1.452, 7.291, 18.164], [10.223, 6.24, 20.918], [1.42, 2.251, 18.303], [1.472, 3.652, 22.012], [6.725, 0.987, 20.908], [3.222, 6.24, 20.917], [6.756, 0.333, 16.882], [8.205, 1.761, 12.77], [4.895, 1.424, 16.635], [6.652, 1.52, 18.672], [6.78, 5.412, 16.61], [4.828, 7.676, 18.307], [4.812, 2.564, 18.319], [6.723, 4.798, 22.438], [2.948, 8.749, 18.035], [6.701, 6.837, 18.718], [3.551, 4.31, 14.937], [4.933, 6.612, 16.596], [10.223, 4.797, 22.44], [3.413, 10.38, 16.976], [3.221, 4.798, 22.44], [6.724, 4.444, 14.968], [6.249, 2.95, 11.776], [1.428, 1.463, 13.011], [5.374, 2.894, 13.979], [1.366, 9.729, 13.77], [5.252, 8.219, 14.563], [1.254, 5.143, 13.813], [9.805, 10.215, 14.979]]}, "run_times": ["melt and quench of 2 cells with the learned potential PET-MAD, 64 runs (152 atoms): 2,760 to 8,044 s each on 4 vCPUs (AMD EPYC).", "r²SCAN relaxation, 127 runs (152 atoms): 263 to 1,882 s each on 16 vCPUs (AMD EPYC, Intel Xeon).", "HSE06 single point, 4 runs (152 atoms): 665 to 1,235 s each on 16 vCPUs (AMD EPYC, Intel Xeon)."]}